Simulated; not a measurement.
{"formula": "CdAs2", "space_group": "P2_1/c", "property": "refractive index and optical absorption", "method": {"name": "r²SCAN+rVV10 by independent particles, moved to HSE06's gap, without excitons, local fields, phonons or spin–orbit coupling", "program": "dft", "known_error": "In our tests on 54 crystals with direct gaps over 1.2 eV, it missed the refractive index measured below the gap by 3% on average, while Abbe numbers were about a quarter too high, and absorption near the edge was often only half the measured."}, "caution": "Some of these results are doubtful; see the notes after them.", "structure": {"cell": {"a": 9.915, "b": 7.981, "c": 8.391, "beta": 102.24}, "sites": [["Cd", "4e", 0.0718, 0.2465, 0.3889], ["Cd", "4e", 0.3924, 0.6008, 0.2264], ["As", "4e", 0.0872, 0.7396, 0.9001], ["As", "4e", 0.2359, 0.5162, 0.4412], ["As", "4e", 0.2476, 0.5083, 0.9283], ["As", "4e", 0.3741, 0.567, 0.7145]], "relaxed_in": "r²SCAN+rVV10", "starting_structure": "a guess, made by putting other elements into another crystal's structure, and relaxing or resizing it with learned potentials"}, "values": {"refractive_index_at_long_wavelengths": 3.34, "electronic_permittivity": 11.2, "refractive_index_at_589_nm": 3.71, "refractive_index_at_589_nm_by_polarisation": {"along c": 3.47, "perpendicular to the bc plane": 3.78, "along b": 3.88}, "birefringence_at_long_wavelengths": 0.46, "birefringence_at_589_nm": 0.413, "abbe_number": null, "onset_of_direct_absorption_at_1_per_μm_eV": 0.67, "onset_above_band_gap_eV": 0.03, "onset_of_direct_absorption_at_10_per_μm_eV": 2.02, "direct_absorption_at_589_nm_per_μm": 12, "efficiency_of_an_ideal_solar_cell_0.5_μm_thick_by_direct_absorption_percent": 19.4}, "measured": ["Measured on CdAs2 (I4122): electronic permittivity 10 (high-frequency reflectivity).", "Measured on CdAs2 (I4122): size of the birefringence 0.36 (at 1300 nm, optically positive, infrared dispersion of the refractive indices).", "Measured on CdAs2 (I4122): size of the birefringence 0.3 (at 10000 nm, optically positive, infrared dispersion of the refractive indices)."], "ground_state": {"method": "r²SCAN+rVV10", "program": "dft", "energy_above_hull_meV_per_atom": 24, "magnetic_order": "none"}, "notes_on_the_results": {"notes": ["Every transition is moved up by 0.41 eV, which makes the least direct gap 0.64 eV, as in HSE06. That is also its band gap.", "The transition across r²SCAN+rVV10's least direct gap, at Γ, is allowed: its Kane energy 2|p|²/m is 1.17 eV, as a mean over polarisations.", "Some polarisation reaches 1 per μm at 0.64 eV, and at 1.38 eV all of them do, a spread of 0.74 eV. The first polarisation lies along c and the last along b, 90° apart.", "Up to 8 eV, the mean ε₂, smoothed, has peaks of 3.5 at 1.5 eV and 13 at 3.8 eV.", "Light of 589 nm lies above the direct gap, so the index there is the real part of a complex one, which we haven't tested and which can change fast with the wavelength. The mean index rises by 0.1972 from 656 to 486 nm, for an Abbe number of 13.8, which doesn't count, since the crystal absorbs at or near those wavelengths.", "Sunlight (AM1.5G) offers 61.2 mA/cm² above the band gap of 0.64 eV, of which a film 500 nm thick on a mirror, with no reflection at its front, absorbs 58.1. With only the radiative loss of a perfect absorber with that gap, a film's efficiency would be 19.4%. That is as uncertain as the absorption near the edge.", "The shift exceeds the gap that it corrects, so the strength of the absorption near the edge is uncertain.", "The onsets share the error of HSE06's gap. In our tests on 27 semiconductors to which it gave under 1 eV, HSE06 missed the measured gap by 0.2 eV on average.", "The remaining notes are on the crystal's structure and ground state.", "The crystal lies 24 meV per atom above another structure of this formula, one from the Materials Project in space group I4_122.", "In r²SCAN+rVV10, a gap as narrow as this crystal's is often half the real one, or less."]}, "run_times": {"this_property": ["HSE06 single point with band energies, 2 runs (24 atoms, 24 k-points): 58 s (bands at 2 k-points) and 80 s (bands at 5 k-points) on 32 vCPUs (AMD EPYC).", "r²SCAN+rVV10 single point with independent-particle optics, 2 runs (24 atoms, 54 k-points): 40 s (1 k-point for the optics, 31 empty bands) and 84 min (116 empty bands) on 16 vCPUs (AMD EPYC).", "Together these used 24 vCPU-hours."]}}